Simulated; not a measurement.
{"formula": "SrMgSnSe4", "space_group": "Fdd2", "property": "the gap in a hybrid made for molecules, with unscreened exchange at long range", "method": {"name": "a long-range corrected hybrid, starting from the crystal as relaxed in r²SCAN+rVV10", "program": "dft", "settings": {"hybrid": "CAM-B3LYP"}, "run_in": "CAM-B3LYP", "as_run": ["The DFT code calculated the crystal as relaxed in r²SCAN+rVV10, with no atom moved, in CAM-B3LYP, which has 19% exact exchange at short range and 65% at long range, with parameters fitted to molecules."], "in_general": "CAM-B3LYP (Yanai et al., 2004) and LC-ωPBE (Vydrov and Scuseria, 2006) lack a crystal's screening. Spin–orbit coupling and zero-point motion are left out. Allowing for those, in our tests CAM-B3LYP's gaps were 1 to 3 eV too wide in semiconductors and main-group oxides, and LC-ωPBE's 4 to 5, reaching 5 and 7 with partly filled d shells. CAM-B3LYP was within about 1 eV in alkali halides and alkaline-earth fluorides. The DFT code gives the levels and the moments. Our own scripts find the band edges, taking levels between the k-mesh's points from a like hybrid of shorter range."}, "notes": ["The DFT code calculated the crystal as relaxed in r²SCAN+rVV10, with no atom moved, in CAM-B3LYP, which has 19% exact exchange at short range and 65% at long range, with parameters fitted to molecules."], "values": {"band_gap_by_CAM-B3LYP_in_eV": 5.43}, "structure": {"cell": {"a": 21.787, "b": 21.918, "c": 13.425}, "sites": [["Sr", "8a", 0, 0, 0], ["Sr", "8a", 0, 0, 0.496], ["Sr", "16b", 0.0018, 0.2473, 0.9976], ["Mg", "16b", 0.0732, 0.3745, 0.283], ["Mg", "16b", 0.1126, 0.3764, 0.7501], ["Sn", "16b", 0.0693, 0.1252, 0.2067], ["Sn", "16b", 0.1151, 0.1246, 0.7473], ["Se", "16b", 0.0319, 0.1232, 0.8767], ["Se", "16b", 0.0328, 0.3758, 0.6137], ["Se", "16b", 0.037, 0.3743, 0.1026], ["Se", "16b", 0.0389, 0.1268, 0.3875], ["Se", "16b", 0.1231, 0.2147, 0.6286], ["Se", "16b", 0.1236, 0.0365, 0.6249], ["Se", "16b", 0.124, 0.0348, 0.1288], ["Se", "16b", 0.1241, 0.2146, 0.1257]], "relaxed_in": "r²SCAN+rVV10", "starting_structure": "a measured one from the Crystallography Open Database"}, "notes_on_the_results": {"notes": ["Band gap (CAM-B3LYP): 5.43 eV, direct, at Γ. r²SCAN+rVV10's own gap is 2.40 eV, and direct."]}, "run_times": {"this_calculation": ["CAM-B3LYP single point (56 atoms, 4 k-points): 12 min on 32 vCPUs (Intel Xeon).", "The DFT code, double-range-separated hybrid single point with band energies (56 atoms, 4 k-points, bands at 3 k-points): 22 min on 32 vCPUs (AMD EPYC).", "Together these used 18 vCPU-hours."]}}